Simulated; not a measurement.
{"formula": "K8At5Br3", "space_group": "R-3m", "property": "point defect", "of": {"defect": "interstitial K"}, "method": {"name": "DD-RSH-CAM supercell at one k-point, with the atoms held where r²SCAN+rVV10 left them after a search in PBEsol, and corrected for its size", "program": "VASP 6.6.1, with our DFT code for the band gap and the permittivities, and pydefect 0.10.1 for the correction", "known_error": "This sort of defect wasn't checked systematically, but donors' levels deeper than 0.1 eV were 0.4 eV from measured ones on average, and anion vacancies' 0.2 eV."}, "notes": ["Charges from +1 to −1 were calculated, in a supercell of 48 atoms whose images lie 9.8 Å apart. There, at one mean-value k-point, away from Γ, VASP relaxed seven defect structures with PBEsol, and then, with r²SCAN+rVV10, the best at each charge that the defect held. A relaxation stops, often at its first step in the second functional, once it is predicted to gain under 4 meV more in the first or 8 meV in the second, and that gain is counted. One that runs out of steps may have up to 50 meV left. The size correction (after Kumagai and Oba) uses a static permittivity of 5.1.", "The exact exchange is cut off at 7.8 Å, the radius of a sphere of the supercell's volume, but the nearest images lie only 9.8 Å apart. A bond's or an ion's electrons spread over an Å or two, so they partly exchange with their own copies, which lowers the valence band, and can put a level in DD-RSH-CAM too high in the gap by perhaps 0.2 eV.", "Only its likeliest places were calculated, so a lower one may have been missed.", "The remaining notes are on the crystal's structure and ground state.", "Nearly all the compounds of At from which the hull is built are copies of like elements' compounds, so a missing competing phase is likelier than usual.", "Spin–orbit coupling, left out unless a result names it, is strong in At. In our r²SCAN tests it raised four astatides' formation energies by 0.2 eV per At atom, lowered KAtF₄'s by as much, and narrowed the astatides' gaps by up to 0.9 eV.", "The gap in r²SCAN+rVV10 is typically 20 to 30% too narrow, by our tests.", "With spin–orbit coupling a gap in r²SCAN+rVV10 is usually too narrow, so it needn't be nearer the real one than the gap without."], "caution": "Some of these results are doubtful; see the notes after them.", "values": {"stable_charges": null, "transition_levels": null}, "structure": {"cell": {"a": 9.811, "c": 24.129}, "sites": [["K", "6c", 0, 0, 0.2579], ["K", "18h", 0.1609, 0.8391, 0.5891], ["At", "3a", 0, 0, 0], ["At", "3b", 0, 0, 0.5], ["At", "9d", 0.5, 0, 0.5], ["Br", "9e", 0.5, 0, 0]], "relaxed_in": "r²SCAN+rVV10", "starting_structure": "a guess, made by putting other elements into another crystal's structure, with its cell estimated from like compounds, by learned potentials and a fit to DFT's volumes"}, "ground_state": {"method": "r²SCAN+rVV10", "program": "our DFT code", "energy_above_hull_meV_per_atom": 15, "magnetic_order": "none"}, "notes_on_the_results": {"notes": ["VASP then ran DD-RSH-CAM on three of the defect's structures and on the perfect cell, with the atoms held. Those are the states that were stable in r²SCAN or might become so, and the hybrid hasn't tested any other charge. The valence-band top is the perfect cell's highest level, moved by r²SCAN's step from its k-point to the true top, and the gap of 5.6 eV is DD-RSH-CAM's by our DFT code. These values leave out spin–orbit coupling, which narrows the ground state's gap by 0.81 eV. DD-RSH-CAM's share of exact exchange falls from 100% at short range to 34% at long range, which is the inverse of the crystal's electronic permittivity, and is half way between at 0.4 Å.", "Its levels in DD-RSH-CAM aren't settled, since the exact exchange reaches too far for a supercell of this shape.", "Counting from the valence-band top, the study from r²SCAN+rVV10's energies, in HSE06's gap of 4.0 eV, has (+1/0) not settled.", "These further numbers aren't settled. By DD-RSH-CAM's own states, at +1, 0 and −1, (+1/0) lies 0.21 eV below the conduction-band bottom."]}, "run_times": {"this_property": ["Our DFT code, r²SCAN DFPT permittivity and Born charges with their ground state (16 atoms, 16 k-points, 144-point k-mesh for the field's response in a reduced basis): 6.5 min on 16 vCPUs (Intel Xeon).", "Our DFT code, RPA@r²SCAN dielectric matrix at one q-point with its ground state (16 atoms, 1 k-point, 2,797 empty bands, 100 eV screening cutoff): 2.9 min on 16 vCPUs (Intel Xeon).", "Our DFT code, DD-RSH-CAM single point (16 atoms, 2×2×2 k-mesh): 91 s on 16 vCPUs (Intel Xeon).", "Our DFT code, r²SCAN single point, 2 runs (16 atoms): 23 s (16 k-points) and 52 s (4×4×4 k-mesh) on 4 vCPUs (Intel Xeon).", "Our DFT code, r²SCAN single point with band energies (16 atoms, 16 k-points, bands at 26 k-points): 18 s on 16 vCPUs (Intel Xeon).", "Our DFT code, r²SCAN single point with band energies, 2 runs (16 atoms): 22 s (16 k-points, bands at 3 k-points) and 43 s (3×3×3 k-mesh, bands at 4 k-points) on 4 vCPUs (Intel Xeon).", "Our DFT code, HSE06 single point (16 atoms, 2×2×2 k-mesh): 39 s on 16 vCPUs (AMD EPYC).", "Our DFT code, r²SCAN DFPT Γ-point phonons, permittivity and Born charges with their ground state (16 atoms, 16 k-points, 144-point k-mesh for the field's response in a reduced basis): 12 min on 16 vCPUs (Intel Xeon).", "pydefect, finite-size charge corrections, 13 runs: 2 to 3 s each on 4 vCPUs, summing to 30 s.", "Its runs, timed or not, include those on the perfect crystal, and the semilocal search for the defect's structures."]}}